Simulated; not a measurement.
{"formula": "EuFeO3", "space_group": "Pnma", "property": "infrared spectrum", "method": {"name": "PBEsol+U (U = 8.8 eV on Eu and 3.5 eV on Fe), from the harmonic vibrations at Γ and the Born charges", "program": "dft", "known_error": "In our tests of r²SCAN on 200 measured infrared and Raman lines of 41 crystals, half of the frequencies were within 1.6% and nine in ten within 7%, soft ones worst, but no intensity was compared with a measurement; none of those tests was on a magnet or was in PBEsol+U."}, "notes": ["By symmetry, the optical modes are 7Ag + 5B1g + 7B2g + 5B3g, seen in Raman spectra alone; 9B1u + 7B2u + 9B3u, seen in infrared spectra alone; and 8Au, seen in neither.", "Only a few kinds of bond are examined in naming a mode's motion, so it may also stretch others.", "The magnetic order has less symmetry than the atoms, and the modes are averaged over its domains, so any splitting that it causes is left out.", "The lines are at their harmonic, transverse frequencies. Stability away from Γ wasn't calculated. Intensities are areas, averaged over directions and for a mole of the formula as it's written. A relative one has the largest as 100, and is null where symmetry forbids the line. Brackets give the direction of the field that is absorbed. Only the main shares of the kinetic energy are given.", "The remaining notes are on the crystal's structure and ground state.", "r²SCAN puts Eu's filled 4f levels too high, which narrows the gap of a compound of divalent Eu or closes it, and its volume can be 5% too small. It also binds trivalent Eu too weakly, by about 0.6 eV for each Eu atom beyond its usual error, in our test against measurement.", "Beside the open 4f shell of trivalent Ce, Eu or Yb, the gap in r²SCAN+U usually opens at the 4f levels, and was 4 to 8 times too narrow in our tests on five oxides.", "r²SCAN+U can choose the wrong magnetic order, or give one to a crystal that really has none."], "caution": "Some of these results are doubtful; see the notes after them.", "values": {"infrared_active_lines": 25, "strongest_line_cm-1": 332, "its_intensity_km_per_mol": 755, "total_intensity_km_per_mol": 5375, "highest_polar_longitudinal_frequency_cm-1": 615, "lines": [{"frequency_cm-1": 86, "symmetry": "Au", "relative_intensity": null, "raman_active": false, "kinetic_energy": "Eu 84%"}, {"frequency_cm-1": 99, "symmetry": "B3u (∥ a)", "relative_intensity": 0, "raman_active": false, "kinetic_energy": "Eu 79%, Fe 17%"}, {"frequency_cm-1": 104, "symmetry": "B1u (∥ c)", "relative_intensity": 0, "raman_active": false, "kinetic_energy": "Eu 79%, Fe 18%"}, {"frequency_cm-1": 106, "symmetry": "Ag", "relative_intensity": null, "raman_active": true, "kinetic_energy": "Eu 98%"}, {"frequency_cm-1": 107, "symmetry": "B2g", "relative_intensity": null, "raman_active": true, "kinetic_energy": "Eu 98%"}, {"frequency_cm-1": 126, "symmetry": "B3g", "relative_intensity": null, "raman_active": true, "kinetic_energy": "Eu 96%"}, {"frequency_cm-1": 133, "symmetry": "Ag", "relative_intensity": null, "raman_active": true, "kinetic_energy": "Eu 87%"}, {"frequency_cm-1": 148, "symmetry": "B1g", "relative_intensity": null, "raman_active": true, "kinetic_energy": "Eu 87%"}, {"frequency_cm-1": 151, "symmetry": "B2g", "relative_intensity": null, "raman_active": true, "kinetic_energy": "Eu 98%"}, {"frequency_cm-1": 154, "symmetry": "Au", "relative_intensity": null, "raman_active": false, "kinetic_energy": "Fe 53%, O 35%"}, {"frequency_cm-1": 156, "symmetry": "B2u (∥ b)", "relative_intensity": 32, "raman_active": false, "kinetic_energy": "O 55%, Fe 27%, Eu 18%"}, {"frequency_cm-1": 159, "symmetry": "B2u (∥ b)", "relative_intensity": 2, "raman_active": false, "kinetic_energy": "Fe 77%, Eu 16%"}, {"frequency_cm-1": 167, "symmetry": "B1u (∥ c)", "relative_intensity": 29, "raman_active": false, "kinetic_energy": "Eu 36%, O 34%, Fe 30%"}, {"frequency_cm-1": 180, "symmetry": "B3u (∥ a)", "relative_intensity": 11, "raman_active": false, "kinetic_energy": "Fe 46%, Eu 37%, O 16%"}, {"frequency_cm-1": 191, "symmetry": "Au", "relative_intensity": null, "raman_active": false, "kinetic_energy": "Fe 94%"}, {"frequency_cm-1": 225, "symmetry": "B3u (∥ a)", "relative_intensity": 70, "raman_active": false, "kinetic_energy": "O 51%, Fe 48%"}, {"frequency_cm-1": 225, "symmetry": "B1g", "relative_intensity": null, "raman_active": true, "kinetic_energy": "O 94%"}, {"frequency_cm-1": 228, "symmetry": "Au", "relative_intensity": null, "raman_active": false, "kinetic_energy": "O 61%, Fe 39%"}, {"frequency_cm-1": 234, "symmetry": "Ag", "relative_intensity": null, "raman_active": true, "kinetic_energy": "O 87%"}, {"frequency_cm-1": 238, "symmetry": "B1u (∥ c)", "relative_intensity": 91, "raman_active": false, "kinetic_energy": "Fe 57%, O 41%"}, {"frequency_cm-1": 256, "symmetry": "B2u (∥ b)", "relative_intensity": 48, "raman_active": false, "kinetic_energy": "Fe 67%, O 32%"}, {"frequency_cm-1": 272, "symmetry": "B1u (∥ c)", "relative_intensity": 8, "raman_active": false, "kinetic_energy": "Fe 65%, O 27%"}, {"frequency_cm-1": 274, "symmetry": "B2g", "relative_intensity": null, "raman_active": true, "kinetic_energy": "O 98%"}, {"frequency_cm-1": 279, "symmetry": "B3u (∥ a)", "relative_intensity": 39, "raman_active": false, "kinetic_energy": "O 72%, Fe 21%"}, {"frequency_cm-1": 291, "symmetry": "Au", "relative_intensity": null, "raman_active": false, "kinetic_energy": "Fe 83%, O 17%"}, {"frequency_cm-1": 291, "symmetry": "B2u (∥ b)", "relative_intensity": 4, "raman_active": false, "kinetic_energy": "Fe 88%"}, {"frequency_cm-1": 295, "symmetry": "B3u (∥ a)", "relative_intensity": 81, "raman_active": false, "kinetic_energy": "Fe 67%, O 28%", "motion": "stretches Fe–O"}, {"frequency_cm-1": 302, "symmetry": "B3g", "relative_intensity": null, "raman_active": true, "kinetic_energy": "O 96%"}, {"frequency_cm-1": 309, "symmetry": "B1u (∥ c)", "relative_intensity": 5, "raman_active": false, "kinetic_energy": "O 80%, Fe 15%"}, {"frequency_cm-1": 316, "symmetry": "Ag", "relative_intensity": null, "raman_active": true, "kinetic_energy": "O 100%"}, {"frequency_cm-1": 320, "symmetry": "B3u (∥ a)", "relative_intensity": 0, "raman_active": false, "kinetic_energy": "Fe 46%, O 44%"}, {"frequency_cm-1": 332, "symmetry": "B2u (∥ b)", "relative_intensity": 100, "raman_active": false, "kinetic_energy": "O 85%", "motion": "stretches Fe–O"}, {"frequency_cm-1": 334, "symmetry": "B1u (∥ c)", "relative_intensity": 22, "raman_active": false, "kinetic_energy": "Fe 71%, O 21%", "motion": "stretches Fe–O"}, {"frequency_cm-1": 338, "symmetry": "B2g", "relative_intensity": null, "raman_active": true, "kinetic_energy": "O 98%"}, {"frequency_cm-1": 341, "symmetry": "Au", "relative_intensity": null, "raman_active": false, "kinetic_energy": "O 82%, Fe 15%", "motion": "stretches Fe–O"}, {"frequency_cm-1": 343, "symmetry": "B1g", "relative_intensity": null, "raman_active": true, "kinetic_energy": "O 96%"}, {"frequency_cm-1": 371, "symmetry": "B1u (∥ c)", "relative_intensity": 69, "raman_active": false, "kinetic_energy": "O 80%, Fe 19%"}, {"frequency_cm-1": 380, "symmetry": "Ag", "relative_intensity": null, "raman_active": true, "kinetic_energy": "O 98%"}, {"frequency_cm-1": 398, "symmetry": "Ag", "relative_intensity": null, "raman_active": true, "kinetic_energy": "O 100%", "motion": "stretches Fe–O"}, {"frequency_cm-1": 402, "symmetry": "B3u (∥ a)", "relative_intensity": 20, "raman_active": false, "kinetic_energy": "O 86%"}, {"frequency_cm-1": 404, "symmetry": "B1g", "relative_intensity": null, "raman_active": true, "kinetic_energy": "O 100%", "motion": "stretches Fe–O"}, {"frequency_cm-1": 407, "symmetry": "B3g", "relative_intensity": null, "raman_active": true, "kinetic_energy": "O 100%", "motion": "stretches Fe–O"}, {"frequency_cm-1": 439, "symmetry": "B3g", "relative_intensity": null, "raman_active": true, "kinetic_energy": "O 100%"}, {"frequency_cm-1": 451, "symmetry": "B2g", "relative_intensity": null, "raman_active": true, "kinetic_energy": "O 99%"}, {"frequency_cm-1": 455, "symmetry": "Ag", "relative_intensity": null, "raman_active": true, "kinetic_energy": "O 100%"}, {"frequency_cm-1": 469, "symmetry": "B1u (∥ c)", "relative_intensity": 1, "raman_active": false, "kinetic_energy": "O 98%"}, {"frequency_cm-1": 477, "symmetry": "B2u (∥ b)", "relative_intensity": 2, "raman_active": false, "kinetic_energy": "O 97%", "motion": "stretches Fe–O"}, {"frequency_cm-1": 481, "symmetry": "Au", "relative_intensity": null, "raman_active": false, "kinetic_energy": "O 94%", "motion": "stretches Fe–O"}, {"frequency_cm-1": 494, "symmetry": "B3u (∥ a)", "relative_intensity": 27, "raman_active": false, "kinetic_energy": "O 95%", "motion": "stretches Fe–O"}, {"frequency_cm-1": 504, "symmetry": "Au", "relative_intensity": null, "raman_active": false, "kinetic_energy": "O 96%", "motion": "stretches Fe–O"}, {"frequency_cm-1": 506, "symmetry": "B2g", "relative_intensity": null, "raman_active": true, "kinetic_energy": "O 100%"}, {"frequency_cm-1": 511, "symmetry": "B3u (∥ a)", "relative_intensity": 0, "raman_active": false, "kinetic_energy": "O 86%"}, {"frequency_cm-1": 520, "symmetry": "B2u (∥ b)", "relative_intensity": 35, "raman_active": false, "kinetic_energy": "O 96%", "motion": "stretches Fe–O"}, {"frequency_cm-1": 524, "symmetry": "B1u (∥ c)", "relative_intensity": 14, "raman_active": false, "kinetic_energy": "O 98%", "motion": "stretches Fe–O"}, {"frequency_cm-1": 580, "symmetry": "B1g", "relative_intensity": null, "raman_active": true, "kinetic_energy": "O 98%", "motion": "stretches Fe–O"}, {"frequency_cm-1": 591, "symmetry": "B2g", "relative_intensity": null, "raman_active": true, "kinetic_energy": "O 100%", "motion": "stretches Fe–O"}, {"frequency_cm-1": 624, "symmetry": "B3g", "relative_intensity": null, "raman_active": true, "kinetic_energy": "O 100%", "motion": "stretches Fe–O"}]}, "structure": {"cell": {"a": 5.565, "b": 7.716, "c": 5.412}, "sites": [["Eu", "4c", 0.0502, 0.25, 0.493], ["Fe", "4a", 0, 0, 0], ["O", "4c", 0.472, 0.25, 0.5895], ["O", "8d", 0.1944, 0.5448, 0.6938]], "relaxed_in": "r²SCAN+U (U = 2.5 eV on Fe)", "starting_structure": "a measured one from the Crystallography Open Database"}, "ground_state": {"method": "r²SCAN+U", "program": "dft", "energy_above_hull_meV_per_atom": 0, "magnetic_order": "ferrimagnetic"}, "notes_on_the_results": {"notes": ["In r²SCAN+U the gap is under 0.3 eV, so the crystal was relaxed again in PBEsol+U, with a U of 8.8 eV on Eu and 3.5 eV on Fe. These results are for that crystal, and the structure that is given is the one from which it began. The new cell is 1.0% smaller, and its gap on the k-mesh is 2.01 eV.", "The second strongest line, at 238 cm⁻¹, is 91% as strong as the strongest, so a small error could make them change places.", "The Born charges, as means over directions and each element's atoms, are 4.02 for Eu, 4.10 for Fe and −2.71 for O. A line's dipole needn't follow from the mean Born charges, since their principal values run from −3.45 to −2.01 for O.", "The remaining notes are on the crystal's structure and ground state.", "Its Eu has a moment of about 6 μB, which marks it as trivalent, or nearly so. The real trivalent ion has no moment in its ground state, since its orbital moment, which is left out here, cancels its spin. r²SCAN+U also puts its one empty majority-spin 4f level at or just above the Fermi level, which closes any real gap or makes it far too narrow."]}, "run_times": {"this_property": ["PBEsol+U single point, 4 runs (20 atoms, spin-polarised): from 11 s (24 k-points, light settings) to 19 s (36 k-points) on 4 vCPUs (AMD EPYC), summing to 60 s.", "PBEsol+U single point (20 atoms, 180 k-points, spin-polarised): 33 s on 16 vCPUs (AMD EPYC).", "PBEsol+U search for the lowest filling of the orbitals, 2 runs (20 atoms, 12 k-points, spin-polarised, light settings): 69 s to 3.6 min each on 4 vCPUs (AMD EPYC).", "PBEsol+U relaxation (20 atoms, 36 k-points, spin-polarised, 6 steps): 13 s on 16 vCPUs (AMD EPYC).", "PBEsol+U single point with band energies, 2 runs (20 atoms, 180 k-points, spin-polarised): 19 s (bands at 31 k-points) and 31 s (bands at 99 k-points) on 16 vCPUs (AMD EPYC).", "PBEsol+U DFPT Γ-point phonons, permittivity and Born charges with their ground state (20 atoms, 72 k-points, 288-point k-mesh for the field's response in a reduced basis, spin-polarised): 48 min on 16 vCPUs (AMD EPYC).", "Together these used 14 vCPU-hours."]}}